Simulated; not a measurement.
{"formula": "TbRu2Si2", "space_group": "I4/mmm", "property": "optical response and colour of a metal", "method": {"name": "r²SCAN", "program": "our DFT code", "known_error": "In our tests on 21 metals, its reflectance near 633 nm missed the measured one by 4 percentage points in the median, but by 19 to 28 in copper, TiN and AuAl₂, and in an earlier test by 38 in VN."}, "notes": ["The spectrum is that of independent particles, without local fields or spin–orbit coupling. The free electrons' damping isn't calculated, but taken as 0.1 eV. The transitions between bands are smeared by 0.1 eV, and their lifetimes, which would smooth peaks and dips, are left out.", "A reflectance is a flat surface's at normal incidence, and the colour is that of its mirror reflection in daylight. They and ε are means over polarisations. The film is free-standing and has that mean ε, and the sunlight is AM1.5G. The sphere is far smaller than the wavelength, and a value for a range is a mean over photon energy.", "The 4f electrons of Tb are held in the core, so every transition from or to them is missing.", "The lowest plasmon is taken as the first energy at which ε₁ rises through zero with an ε₂ under 2, or under 5 if that zero is sharp. The strongest peak of energy loss can lie far higher. Over 8 eV ε₁ often grazes zero, so the plasmon can be many eV wide, and another zero could have counted. Its energy hasn't been tested against measurement.", "The remaining notes are on the crystal's structure and ground state.", "Tb is calculated as trivalent, with its 4f electrons held in the core, so their moment and levels are left out. Its PAW file is pslibrary's, regenerated with an added f projector that was set by agreement with VASP."], "structure": {"cell": {"a": 4.167, "c": 9.544}, "sites": [["Tb", "2a", 0, 0, 0], ["Ru", "4d", 0, 0.5, 0.25], ["Si", "4e", 0, 0, 0.367]], "relaxed_in": "r²SCAN", "starting_structure": "a measured one from the Crystallography Open Database"}, "values": {"unscreened_plasma_energy_of_free_electrons_eV": 4.76, "least_unscreened_plasma_energy_over_polarisations_eV": 4.23, "polarisation_of_plasmon_and_onset": "along c", "lowest_plasmon_eV": 18.28, "interband_onset_eV": null, "reflectance_percent": {"450 nm": 37, "550 nm": 46, "633 nm": 47, "650 nm": 46}, "permittivity_at_633_nm": {"ε1": 5.6, "ε2": 15}, "interband_ε2": {"0.5 eV": 38, "0.75 eV": 31, "1 eV": 18, "1.25 eV": 15, "1.5 eV": 9.5, "2 eV": 15, "3 eV": 10, "5 eV": 9.5}, "colour_CIELAB": {"L*": 74, "a*": -3, "b*": 8, "C*": 9}, "sunlight_absorbed_by_an_opaque_piece_percent": 48, "daylight_through_a_10_nm_film_percent": 30, "width_of_hyperbolic_range_eV": 0.0, "absorption_of_a_small_sphere_in_water_um2_per_um3": {"400 to 700 nm": 18, "700 to 1350 nm": 8.4}, "mean_interband_ε2_from_800_to_2500_nm": 22}, "ground_state": {"method": "r²SCAN", "program": "our DFT code", "energy_above_hull_meV_per_atom": 0, "magnetic_order_without_4f_moments": "none"}, "notes_on_the_results": {"notes": ["The free electrons' plasma energy is 4.76 eV (4.2 across c and 5.7 along c). The plasmon is given for light polarised along c, where the crystal conducts best. That polarisation's ε₁ first rises through zero at 2.59 eV, but with an ε₂ of 6.2 that is too damped to count as a plasmon. The lowest zero that is sharp, or has little loss, is the plasmon at 18.28 eV.", "Up to 8 eV, the mean ε₂ of the transitions between bands has local peaks of 42 at 0.6 eV and 15 at 2.1 eV. For light polarised along c, the ε₂ of the transitions between bands is already over 1 at 0.3 eV, the lowest energy that is looked at, so no onset is given. A clear window, in which it stays under 1 just above the plasmon, is looked for only where the plasmon lies under 5 eV.", "At 633 nm, by axis, ε is 9.4 + 18i across c and −2.0 + 10i along c.", "The absorption of a small sphere of it in water has no strong, clear peak between 0.5 and 5 eV, but rises to 40 μm² per μm³ by 5 eV. The sphere's plasmon needs ε₁ near −3.5 and a small ε₂.", "From 1.40 eV to 2.64 eV, ε₁ is negative for one polarisation and positive for another, and that is the widest of several such stretches. But to count as hyperbolic it has to be larger in size than ε₂ in both, and no such range is 0.05 eV wide. Within that stretch it comes nearest at 1.59 eV, where ε is 6.4 + 9.9i across c and −7.0 + 11i along c."]}, "run_times": {"this_property": ["Our DFT code, r²SCAN single point with independent-particle optics (5 atoms, 864 k-points, 41 empty bands): 1.8 min on 4 vCPUs (AMD EPYC)."]}}